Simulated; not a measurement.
{"formula": "CrFeNi2", "space_group": "P4/mmm", "property": "Bader charges", "method": {"name": "r²SCAN, with Bader's analysis of the density", "program": "our DFT code", "known_error": "In our tests on over 100 crystals, our DFT code's and VASP's mean charges of an element differed by 0.01 e in the median, and by about 0.3 e at most, in perchlorates, where our DFT code's match a calculation with all the electrons."}, "notes": ["A Bader charge is not an oxidation state: in a salt it's usually smaller, and in an alloy it also counts how the atoms share the space.", "Our own script averages the atoms' charges, and gives any maximum of the density on a bond between two like atoms of a non-metal or metalloid to those atoms.", "Electrons between the atoms, as in an electride, count as an atom's unless the density has a maximum there.", "The remaining notes are on the crystal's structure and ground state.", "r²SCAN puts the magnetic metals Cr, Fe and Co too low in energy beside many of their compounds, so one that has been made can seem unstable, most of all where that element is among its competing phases.", "r²SCAN can give a metal moments that are too large, or that the real one lacks, and can choose the wrong order."], "caution": "The crystal's structure or ground state is in some doubt; see the notes after the results.", "values": {"mean_charges_e": {"Cr": 0.58, "Fe": 0.31, "Ni": -0.45}, "mean_basin_volumes_Å3": {"Cr": 10.6, "Fe": 10.7, "Ni": 12.1}}, "structure": {"cell": {"a": 2.508, "c": 7.24}, "sites": [["Cr", "1a", 0, 0, 0], ["Fe", "1b", 0, 0, 0.5], ["Ni", "2h", 0.5, 0.5, 0.2559]], "relaxed_in": "r²SCAN", "starting_structure": "a calculated one from the Alexandria database"}, "ground_state": {"method": "r²SCAN", "program": "our DFT code", "energy_above_hull_meV_per_atom": 61, "magnetic_order": "antiferromagnetic"}, "notes_on_the_results": {"notes": ["The remaining notes are on the crystal's structure and ground state.", "In its magnetic order, a distortion shifts atoms by up to 0.05 Å, which is averaged out in the structure that is given."]}, "run_times": {"this_property": ["Our DFT code, r²SCAN single point with Bader charges (16 atoms, 484 k-points, spin-polarised): 56 s on 16 vCPUs (Intel Xeon)."]}}